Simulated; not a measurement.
{"what": "The passage of one W atom through monolayer 1H-MoS₂ with Re in place of one Mo.", "series": ["Metals through monolayer 1H-MoS₂ with Re in place of one Mo (the metal changes)", "W through openings in monolayer 1H-MoS₂ (the opening changes)"], "method": "Plane-wave PAW DFT in our DFT code, with a smooth cutoff about 450 eV, Gaussian smearing of 0.01 eV, a dipole correction and a search for lower electronic states at each minimum and top. Structures, and every value that names no other method, are from r²SCAN+rVV10 on Γ alone, at its own lattice constant. The values of HSE06+rVV10, rev-vdW-DF2, RPBE are single points at those structures, and not their own minima or saddles. HSE06's rVV10 has our DFT code's own fitted damping. RPBE has no dispersion. Each value under energies includes the change that r²SCAN+rVV10 gave on a Γ-centred 3×3 k-mesh. The periodic cell is neutral, with one guest, and the sheet free-standing, with no substrate, metal film or field. Energies are static, with no zero-point or thermal terms, and with collinear spin and no spin–orbit coupling.", "search": "The learned potential PET-MAD-S 1.6 proposed the structures: it dropped the atom on up to ten spots of each face (or of one, where they're alike) and put it at 16 random places in the sheet, all within 2.4 Å of the defect's middle, and relaxed 10 ways through, of which 3 had their minima relaxed in DFT. The minima and tops given here were then relaxed in r²SCAN+rVV10, with every atom free and the cell fixed, the tops by a climbing elastic band. The atom was also dropped into the widest channel in r²SCAN+rVV10 itself. The path is the lowest over all those hops, which may be joined through copies by symmetry. Hops that looked far lower than the highest weren't climbed. No path was tried on which the atom stays behind in place of one of the sheet's, so a lower route may exist.", "lab_check": "The barriers are unchecked, as we found no measured one for a metal's passage through a known opening. Against related measurements, mostly on supported sheets or bulk crystals, r²SCAN+rVV10 missed two of our marks. Taking a top under the free atom's energy plus 0.3 eV as passable, it gave 4 of 5 reported outcomes (3 of them inferred with DFT's help), but not the only one that was blocked, Au at bilayer silica. For K on graphene it gave a binding 46% (0.46 eV) stronger, and a height just over 7% lower, than those on graphite, against marks of 25% and 7%. It met our marks on 6 bond lengths in graphene's holes (1.2% off on average; 4 are EXAFS fits of N-doped carbon powders) and on adatoms' sites and magnetism (5 of 6 right, but not Co's site).", "known_errors": "The search can miss a lower path or minimum. A second one, with other random starts and twice the effort, moved 5 of 58 random cases' barriers by over 0.1 eV: one down by 0.4 eV (53%), and four up by 8 to 14%. Another learned potential led DFT to a barrier over 0.1 eV lower in 2 of 27 (by 4 to 5%), and to such a deeper minimum in 1 of 28 (by 7% of its binding). Cells about twice as large moved 10 barriers by 0.05 eV on average (1.5% of their mean, but 45% of the smallest), and their binding energies by up to 7%, though the cases that depend most on the k-mesh weren't among them. In 4 cases VASP, on the same structures, differed by up to 0.02 eV in the barrier (at most 8%) and up to 0.13 eV in the binding energy (29% of that one).", "definitions": "A minimum counts if the guest has pulled none of the sheet's atoms from its place and lies within 3.2 Å of the defect's axis, or else only where no other was found. A landing is the lowest such one that an atom dropped from that side relaxed into, which can lie within the sheet, or at which the proposed paths stopped at over 2.1 Å from the middle on that side, if the way from there has the same top. A barrier is the path's top over that landing, so it leaves out the energy to get away again afterwards. The binding energy is the free atom's and the empty sheet's, less that of the deepest minimum that counts, which needn't lie on the path. A height is over the sheet's middle plane, as that lies about the atom. The solid metal is bcc W.", "empty_sheet": {"cell": "Mo26S54Re1", "unstrained_lattice_constant_A": 3.172, "faces_are_alike": true, "widest_straight_channel_radius_to_the_nuclei_A": 1.83, "cell_moment_muB": {"r²SCAN+rVV10": 1.0, "HSE06+rVV10": 1.0, "rev-vdW-DF2": 1.0, "RPBE": 1.0}, "about_the_moments": "On the finer k-mesh r²SCAN+rVV10 gives the cell 0.78 μB, so these moments, and the splitting of any levels, come partly from the coarser one.", "highest_filled_and_lowest_empty_level_from_the_upper_vacuum_eV": {"r²SCAN+rVV10": [-4.59, -4.41], "HSE06+rVV10": [-4.72, -4.29]}, "about": "This is the lowest form that was found from starts near the plain cut. One whose atoms have hopped to other sites could be lower.", "largest_move_as_the_opening_relaxed_A": 0.03}, "free_atom_moment_muB": {"r²SCAN+rVV10": 6.0, "HSE06+rVV10": 6.0, "rev-vdW-DF2": 6.0, "RPBE": 6.0}, "outcome": "A trap lies on the path, out of which the atom has to climb about 3.2 eV in r²SCAN+rVV10, more than the barrier from above.", "energies": {"barrier_from_above_eV": {"r²SCAN+rVV10": 2.68, "HSE06+rVV10": 2.41, "rev-vdW-DF2": 2.57, "RPBE": 2.6}, "binding_energy_eV": {"r²SCAN+rVV10": 4.63, "HSE06+rVV10": 4.64, "rev-vdW-DF2": 5.09, "RPBE": 3.96}, "top_over_the_free_atom_eV": {"r²SCAN+rVV10": -1.95, "HSE06+rVV10": -2.23, "rev-vdW-DF2": -2.52, "RPBE": -1.37}, "deepest_minimum_over_the_solid_metal_eV": {"r²SCAN+rVV10": 3.73}, "top_over_the_solid_metal_eV": {"r²SCAN+rVV10": 6.41}, "deepest_minimum_over_an_adatom_on_the_perfect_sheet_eV": {"r²SCAN+rVV10": -2.7, "HSE06+rVV10": -2.8, "rev-vdW-DF2": -2.96, "RPBE": -2.66}, "top_over_an_adatom_on_the_perfect_sheet_eV": {"r²SCAN+rVV10": -0.02, "HSE06+rVV10": -0.39, "rev-vdW-DF2": -0.38, "RPBE": -0.06}}, "top_of_the_path": {"nearest_neighbours_A": {"S": [2.33, 2.35, 2.5, 2.64, 2.73, 2.79], "Mo": [2.47, 2.57], "Re": [2.61]}, "guest_hirshfeld_moment_muB": 0.03, "guest_bader_charge_e": 1.34, "sheet_bonds_opened": ["Mo–S from 2.40 to 3.69 Å", "Mo–Re from 3.18 to 3.73 Å", "Mo–Re from 3.18 to 4.69 Å", "Re–S from 2.38 to 3.10 Å", "Mo–S from 2.41 to 4.24 Å"], "sheet_bonds_made": ["Mo–S from 3.97 to 2.52 Å"], "largest_move_of_a_sheet_atom_A": 1.63, "cell_moment_muB": {"r²SCAN+rVV10": 1.0, "HSE06+rVV10": 1.0, "rev-vdW-DF2": 1.0, "RPBE": 1.0}, "highest_filled_and_lowest_empty_level_from_the_upper_vacuum_eV": {"r²SCAN+rVV10": [-5.37, -4.87], "HSE06+rVV10": [-5.73, -4.73]}, "energy_of_bending_the_sheet_alone_eV": 7.66}, "lower_minimum_with_an_atom_of_the_sheet_out_of_its_place": {"under_the_deepest_that_counts_eV": 0.54, "from_the_axis_A": 1.59, "nearest_neighbours_A": {"S": [2.13, 2.44, 2.47], "Mo": [2.58, 2.96, 3.36], "Re": [2.58]}, "sheet_bonds_opened": ["Re–S from 2.38 to 4.32 Å", "Mo–S from 2.41 to 3.87 Å", "Mo–S from 2.41 to 4.29 Å"]}, "structures": {"about": "Cartesian positions in Å, from r²SCAN+rVV10, of the guest and of 24 of the sheet's atoms about its way.", "cell": [[14.276, 8.242, 0.0], [-14.276, 8.242, 0.0], [0.0, 0.0, 17.0]], "empty": ["Mo 3.18 0.01 0.00", "Mo -4.76 2.75 0.00", "S -3.18 1.84 1.56", "S -3.18 1.84 -1.56", "Re 0.00 0.00 0.00", "S 1.57 -0.91 1.54", "S 1.57 -0.91 -1.54", "Mo -1.60 2.75 0.00", "S 0.00 1.81 1.54", "S 0.00 1.81 -1.54", "S -1.59 4.58 1.56", "S -1.59 4.58 -1.56", "Mo 1.60 2.75 0.00", "Mo -1.58 -2.76 0.00", "S 0.00 -3.67 1.56", "S 0.00 -3.67 -1.56", "Mo 1.58 -2.76 0.00", "S -3.17 -3.66 1.56", "S -3.17 -3.66 -1.56", "S -4.76 -0.91 1.56", "S -4.76 -0.91 -1.56", "Mo -3.18 0.01 0.00", "S -1.57 -0.91 1.54", "S -1.57 -0.91 -1.54"], "top_of_the_path": ["W -2.21 0.60 0.24", "Mo 3.23 -0.06 0.14", "Mo -4.66 2.91 -0.04", "S -3.16 2.13 1.75", "S -2.98 2.31 -1.63", "Re 0.28 -0.18 0.28", "S 1.79 -1.06 1.79", "S 1.64 -0.93 -1.45", "Mo -1.54 3.08 0.22", "S 0.00 1.78 1.75", "S -0.09 1.69 -1.20", "S -1.55 4.83 1.79", "S -1.50 4.78 -1.43", "Mo 1.58 2.71 0.21", "Mo -1.62 -2.76 -0.07", "S -0.03 -3.66 1.54", "S 0.04 -3.63 -1.56", "Mo 1.65 -2.77 0.06", "S -3.23 -3.60 1.44", "S -3.13 -3.76 -1.67", "S -4.51 -0.73 0.82", "S -5.33 -1.41 -2.22", "Mo -4.11 0.30 -1.31", "S -1.44 -1.05 1.70", "S -1.94 -0.88 -1.76"]}, "run_times": ["relaxation with r²SCAN+rVV10 in our DFT code (3 atoms): 6 s on 8 vCPUs (AMD EPYC).", "starting structures, relaxed by the learned potential PET-MAD-S 1.6 (81 atoms): 41 s on 4 vCPUs (AMD EPYC).", "r²SCAN+rVV10 relaxations in our DFT code, with searches for lower electronic states, 30 runs (81 to 82 atoms): 72 to 1,001 s each on 16 vCPUs (AMD EPYC, Intel Xeon).", "a search for resting places and paths, by the learned potential PET-MAD-S 1.6 (82 atoms): 5,933 s on 8 vCPUs (AMD EPYC).", "r²SCAN+rVV10 climbing elastic band in our DFT code, with a search for lower electronic states at its top, 14 runs (82 atoms): 950 to 8,520 s each on 16 vCPUs (AMD EPYC, Intel Xeon).", "single points in our DFT code, with searches for lower electronic states, by r²SCAN+rVV10, rev-vdW-DF2, RPBE, 4 runs (1 to 82 atoms): 36 to 570 s each on 16 vCPUs (AMD EPYC).", "HSE06+rVV10 single point in our DFT code, started from r²SCAN+rVV10's, with searches for lower electronic states, 4 runs (1 to 82 atoms): 16 to 63 s each on one H200.", "single points in our DFT code, with searches for lower electronic states, by r²SCAN+rVV10 (81 atoms): 324 s on 16 vCPUs (Intel Xeon).", "r²SCAN+rVV10 relaxation of the solid metal in our DFT code (1 atoms): 9 s on 8 vCPUs (AMD EPYC)."]}